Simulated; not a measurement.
{"formula": "BiZrS2", "space_group": "C2/c", "property": "optical response and colour of a metal", "method": {"name": "r²SCAN", "program": "dft", "known_error": "In our tests on 21 metals, its reflectance near 633 nm missed the measured one by 4 percentage points in the median, but by 19 to 28 in copper, TiN and AuAl₂, and in an earlier test by 38 in VN."}, "notes": ["The spectrum is that of independent particles, without local fields or spin–orbit coupling. The free electrons' damping isn't calculated, but taken as 0.1 eV. The transitions between bands are smeared by 0.1 eV, and their lifetimes, which would smooth peaks and dips, are left out.", "A reflectance is a flat surface's at normal incidence, and the colour is that of its mirror reflection in daylight. They and ε are means over polarisations. The film is free-standing and has that mean ε, and the sunlight is AM1.5G. The sphere is far smaller than the wavelength, and a value for a range is a mean over photon energy. The dip is the lowest clear local minimum from 390 to 750 nm, and its place is only rough.", "The lowest plasmon is taken as the first energy at which ε₁ rises through zero with an ε₂ under 2, or under 5 if that zero is sharp. The strongest peak of energy loss can lie far higher. Over 8 eV ε₁ often grazes zero, so the plasmon can be many eV wide, and another zero could have counted. Its energy hasn't been tested against measurement."], "values": {"unscreened_plasma_energy_of_free_electrons_eV": 5.0, "least_unscreened_plasma_energy_over_polarisations_eV": 4.05, "polarisation_of_plasmon_and_onset": "in the direction in which the crystal conducts best", "lowest_plasmon_eV": 8.28, "interband_onset_eV": null, "reflectance_percent": {"450 nm": 35, "550 nm": 35, "633 nm": 41, "650 nm": 42}, "permittivity_at_633_nm": {"ε1": -0.85, "ε2": 7.1}, "dip_in_reflectance": {"wavelength_nm": 510, "reflectance_percent": 29}, "interband_ε2": {"0.5 eV": 23, "0.75 eV": 26, "1 eV": 13, "1.25 eV": 10, "1.5 eV": 6.8, "2 eV": 6.8, "3 eV": 7.8, "5 eV": 6.7}, "plasmonic_quality_−ε1/ε2_at_633_nm": 0.12, "colour_CIELAB": {"L*": 66, "a*": 8, "b*": 1, "C*": 8}, "sunlight_absorbed_by_an_opaque_piece_percent": 45, "daylight_through_a_10_nm_film_percent": 52, "width_of_hyperbolic_range_eV": 0.0, "absorption_of_a_small_sphere_in_water_um2_per_um3": {"400 to 700 nm": 24, "700 to 1350 nm": 11}, "mean_interband_ε2_from_800_to_2500_nm": 16}, "structure": {"cell": {"a": 17.7, "b": 3.567, "c": 6.262, "beta": 96.44}, "sites": [["Bi", "4e", 0, 0.1624, 0.25], ["Zr", "4c", 0.25, 0.25, 0], ["S", "8f", 0.1628, 0.247, 0.3041]], "relaxed_in": "r²SCAN", "starting_structure": "a calculated one from the Alexandria database"}, "ground_state": {"method": "r²SCAN", "program": "dft", "energy_above_hull_meV_per_atom": 115, "magnetic_order": "none"}, "notes_on_the_results": {"notes": ["The free electrons' plasma energy is 5.00 eV (5.5 along c, 5.3 along b and 4.0 perpendicular to the bc plane). The plasmon is given for light polarised in the direction in which the crystal conducts best. That polarisation's ε₁ first rises through zero at 2.33 eV, but with an ε₂ of 5.0 that is too damped to count as a plasmon. With such a loss a zero counts only if its width is under a fifth of its energy, and this one's width is 0.59 eV. The lowest zero that is sharp, or has little loss, is the plasmon at 8.28 eV.", "Up to 8 eV, the mean ε₂ of the transitions between bands has local peaks of 8.1 at 2.8 eV and 7.7 at 5.3 eV. For light polarised in the direction in which the crystal conducts best, the ε₂ of the transitions between bands is already over 1 at 0.3 eV, the lowest energy that is looked at, so no onset is given. A clear window, in which it stays under 1 just above the plasmon, is looked for only where the plasmon lies under 5 eV.", "At 633 nm, by axis, ε is −3.8 + 6.1i along c, 0.17 + 9.0i along b and 1.0 + 6.2i perpendicular to the bc plane. Depending on the polarisation, the reflectance runs from 31 to 52%, a contrast of 20 points by the unrounded values.", "Between 0.5 and 5 eV, a small sphere of it in water absorbs with its most prominent peak at 2.28 eV, where its cross-section for each volume is 27 μm² per μm³ and ε is −0.82 + 5.2i for the polarisation that absorbs most. By 5 eV that cross-section has risen further, to 45. The sphere's plasmon needs ε₁ near −3.5 and a small ε₂.", "From 5.48 eV to 7.06 eV, ε₁ is negative for one polarisation and positive for another, and that is the widest of several such stretches. But to count as hyperbolic it has to be larger in size than ε₂ in both, and no such range is 0.05 eV wide. Within that stretch it comes nearest at 6.36 eV, where ε is −2.1 + 8.0i nearly perpendicular to the bc plane and 1.6 + 5.2i at 7° from c."]}, "run_times": {"this_property": ["r²SCAN single point with independent-particle optics (8 atoms, 288 k-points, 144-point k-mesh for the optics, 106 bands, k·p interpolation between the k-points): 3.6 min on 4 vCPUs (Intel Xeon)."]}}